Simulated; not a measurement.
{"formula": "BaYBS4", "space_group": "P2_1/m", "property": "spin–orbit splittings at the band edges", "method": {"name": "r²SCAN with spin–orbit coupling", "program": "dft", "known_error": "In our tests on 11 semiconductors with no atom heavier than tellurium, r²SCAN's split-off energies were typically 5% under the measured ones (in Carrier and Wei, arXiv:cond-mat/0403409), while its gaps are usually too narrow, and its spin splittings have had only one test against measurement (Sakano et al., arXiv:1205.3005)."}, "notes": ["The bands, and so the gap, were made self-consistent with spin–orbit coupling, with no atom moved.", "The crystal has an inversion, which with time reversal keeps every level twofold, so no band's spins are split.", "Coordinates of k are in the reciprocal axes of the conventional cell.", "The remaining notes are on the crystal's structure and ground state.", "The gap in r²SCAN is typically 20 to 30% too narrow, by our tests."], "structure": {"cell": {"a": 6.126, "b": 6.415, "c": 8.344, "beta": 108.53}, "sites": [["Ba", "2e", 0.2181, 0.25, 0.4262], ["Y", "2e", 0.2715, 0.25, 0.9491], ["B", "2e", 0.7096, 0.25, 0.8168], ["S", "2e", 0.8937, 0.25, 0.0534], ["S", "2e", 0.8946, 0.25, 0.6628], ["S", "4f", 0.4916, 0.5098, 0.2249]], "relaxed_in": "r²SCAN", "starting_structure": "a calculated one from the Alexandria database"}, "values": {"r²SCAN_gap_without_the_coupling_eV": 2.23, "r²SCAN_gap_with_the_coupling_eV": 2.23, "valence_top_at": "Γ", "conduction_bottom_at": "near k = (0.42, 0, −0.04)", "valence_spin_splitting_meV": 0, "valence_spin_splitting_coefficient_α_eV_Å": 0, "conduction_spin_splitting_meV": 0, "conduction_spin_splitting_coefficient_α_eV_Å": 0}, "ground_state": {"method": "r²SCAN", "program": "dft", "energy_above_hull_meV_per_atom": 35, "magnetic_order": "none"}, "notes_on_the_results": {"notes": ["Without the coupling, neither edge is a threefold level that lies clear of the other bands, so no split-off energy is given."]}, "run_times": {"this_property": ["r²SCAN+SOC single point with band energies (14 atoms, 30 k-points, with a search for the band edges over many further k-points): 16 s on 16 vCPUs (AMD EPYC)."]}}